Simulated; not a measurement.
{"formula": "PtP2O6F2", "space_group": "P-3", "property": "effective masses", "method": {"name": "r²SCAN+rVV10 without spin–orbit coupling or phonons, as the bare bands' conductivity masses, averaged over each edge's carriers at 300 K", "program": "The DFT code and BoltzTraP2 26.3.1"}, "notes": ["A carrier's mass is the harmonic mean over directions.", "The distance to the next band is the least at one k-point, among the states within 0.1 eV of the edge.", "Coordinates of k are in the reciprocal axes of the conventional cell.", "The remaining notes are on the crystal's structure and ground state.", "In our tests on compounds of Rh, Ir, Pd, Pt or Au with oxygen or a halogen, the gap in r²SCAN+rVV10 was typically 30 to 50% narrower than HSE06's, which may itself be too wide."], "caution": "Some of these results are doubtful; see the notes after them.", "values": {"electron_mass_mₑ": 11, "electron_masses_by_direction_mₑ": {"in the ab plane": 9.9, "along c": 15}, "electron_density_of_states_mass_mₑ": 20, "effective_density_of_conduction_states_at_300_K_per_cm3": 2.3e+21, "conduction_bottom_at": "near k = (0.28, −0.12, 0.4)", "distance_to_the_next_conduction_band_eV": 0.0, "hole_mass_mₑ": 9.7, "hole_masses_by_direction_mₑ": {"in the ab plane": 7.5, "along c": 23}, "hole_density_of_states_mass_mₑ": 19, "effective_density_of_valence_states_at_300_K_per_cm3": 2.1e+21, "valence_top_at": "near k = (0.44, −0.29, 0.24)", "distance_to_the_next_valence_band_eV": 0.15}, "structure": {"cell": {"a": 4.797, "c": 6.79}, "sites": [["Pt", "1a", 0, 0, 0], ["P", "2d", "1/3", "2/3", 0.2314], ["O", "6g", 0.0373, 0.3489, 0.1751], ["F", "2d", "1/3", "2/3", 0.4581]], "relaxed_in": "r²SCAN+rVV10", "starting_structure": "a calculated one from the Alexandria database"}, "ground_state": {"method": "r²SCAN+rVV10", "program": "dft", "energy_above_hull_meV_per_atom": 0, "magnetic_order": "none"}, "notes_on_the_results": {"on_the_method": {"known_error": "We have no test on bands as narrow as its electrons' and holes', whose masses depend strongly on the functional, and whose real carriers often hop as small polarons."}}, "run_times": {"this_property": ["r²SCAN+rVV10 single point with band energies, 3 runs (11 atoms, 81 k-points): from 7 s (bands at 2 k-points) to 12 s (bands at 68 k-points) on 4 vCPUs (AMD EPYC), summing to 27 s.", "r²SCAN+rVV10 single point with band energies, 3 runs (11 atoms, 81 k-points): from 7 s (bands at 320 k-points) to 10 s (bands at 304 k-points) on 16 vCPUs (AMD EPYC), summing to 25 s.", "BoltzTraP2, band interpolation and Boltzmann transport (11 atoms, 5 bands, 348 irreducible k-points): 6 s on 4 vCPUs (Intel Xeon).", "Together these used 8.9 vCPU-minutes."]}}